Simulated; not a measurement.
{"formula": "HfAuAl2", "space_group": "P4/mmm", "property": "electric field gradients and quadrupole couplings", "method": {"name": "r²SCAN", "program": "dft", "known_error": "These runs use's own PAW data, which differ from the ground state's."}, "notes": ["The gradients are for atoms at rest. Vzz is the tensor's principal value of largest size. A coupling is the size of eQVzz/h, for the isotope's tabulated quadrupole moment Q (Stone, IAEA, INDC(NDS)-0833, 2021).", "Spin–orbit coupling is left out, which can move the gradients at and beside Hf and Au. In our tests it moved some heavy elements' by next to nothing, and Bi's in Bi₂Se₃ by over half."], "caution": "Some of these results are doubtful; see the notes after them.", "values": {"sites": {"Hf": {"Vzz_1e21_V_per_m2": 3.83, "asymmetry": 0.0, "isotope": "177Hf", "quadrupole_coupling_size_MHz": 312, "highest_NQR_line_MHz": 66.9}, "Au": {"Vzz_1e21_V_per_m2": 20.4, "asymmetry": 0.0, "Vzz_axis": "along c", "isotope": "197Au", "quadrupole_coupling_size_MHz": 270, "highest_NQR_line_MHz": 135}, "Al": {"Vzz_1e21_V_per_m2": 2.93, "asymmetry": 0.23, "isotope": "27Al", "quadrupole_coupling_size_MHz": 10.4, "highest_NQR_line_MHz": 3.08}}}, "structure": {"cell": {"a": 4.145, "c": 3.968}, "sites": [["Hf", "1a", 0, 0, 0], ["Au", "1c", 0.5, 0.5, 0], ["Al", "2e", 0, 0.5, 0.5]], "relaxed_in": "r²SCAN", "starting_structure": "a calculated one from the Alexandria database"}, "ground_state": {"method": "r²SCAN", "program": "dft", "energy_above_hull_meV_per_atom": 48, "magnetic_order": "none"}, "notes_on_the_results": {"notes": ["By Löwdin's projections in the DFT code, Au's d orbitals hold 9.50 electrons, and dxy + dx²−y² − (dxz + dyz)/2 − dz² is −0.06, with z along the axis of Vzz. These counts move charge from anions to cations, so they compare only between sites with like neighbours, and to about 0.03 electron. A positive imbalance makes Vzz more positive, but uneven p orbitals, which aren't counted, often outweigh it.", "The gradient at Au is less sure than the known error says. Those of linear gold(I) were 11 to 38% too small, and those of square-planar gold(III) up to 1.9 mm/s off, most of all where the measured one is near zero.", "At Hf and Al, a coarser mesh of k-points may change the gradient by up to a quarter, or by 0.04 × 10²¹ V/m² where it is small."]}, "run_times": {"this_property": ["r²SCAN single point with electric field gradients (4 atoms, 14,440 k-points): 90 s on 4 vCPUs (Intel Xeon).", "r²SCAN single point with electric field gradients on a coarser k-mesh as a check (4 atoms, 5,488 k-points): 30 s on 4 vCPUs (Intel Xeon).", "r²SCAN single point (4 atoms, 3,168 k-points): 20 s on 4 vCPUs (AMD EPYC).", "Together these used 9.3 vCPU-minutes."]}}